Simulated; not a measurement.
{"formula": "CuSn(NH3)2(OH)6", "space_group": "P-1", "property": "magnetic ground state among collinear orders", "method": {"name": "r²SCAN+U+rVV10 (U = 3 eV on Cu)", "program": "dft", "known_error": "It can choose the wrong order, or give one to a crystal that really has none, and on three antiferromagnets of divalent Cu in our tests, r²SCAN with a U made the strongest coupling 1.3 to 1.9 times the measured one. Its competing phases and elements may have used one too. Put on one zero, their energies agreed within 0.13 meV per atom in nine of ten, but about one magnetic run in fifty ended in another state."}, "notes": ["The moments are spins alone, and a site's is that within a sphere whose radius is about 0.4 of its atom's shortest bond.", "A label such as O1 counts that element's sites, in the structure's order.", "The values with spin–orbit coupling rest on a further run, with no atom moved and the spins started along c. All the others leave it out.", "In our tests on ten oxides and oxychlorides of divalent Cu, the gap in r²SCAN with a U missed measured ones by 0.4 eV on average, and was from 1.0 too narrow to 0.4 too wide."], "caution": "Some of these results are doubtful; see the notes after them.", "structure": {"cell": {"a": 4.805, "b": 5.53, "c": 6.551, "alpha": 107.05, "beta": 91.71, "gamma": 93.3}, "sites": [["N", "2i", 0.2549, 0.3109, 0.0531], ["H", "2i", 0.1839, 0.4754, 0.1469], ["H", "2i", 0.2299, 0.6528, 0.6296], ["H", "2i", 0.2885, 0.3383, 0.907], ["H", "2i", 0.3983, 0.9756, 0.2485], ["H", "2i", 0.4261, 0.2945, 0.5438], ["H", "2i", 0.4431, 0.292, 0.1202], ["Cu", "1a", 0, 0, 0], ["Sn", "1b", 0, 0, 0.5], ["O", "2i", 0.2123, 0.8859, 0.2171], ["O", "2i", 0.2474, 0.3303, 0.6091], ["O", "2i", 0.2785, 0.8353, 0.6549]], "relaxed_in": "r²SCAN+U+rVV10 (U = 3 eV on Cu)", "starting_structure": "a measured one from the Crystallography Open Database"}, "values": {"magnetic_order": "antiferromagnetic", "kind_of_order_is_decided_in_this_method": true, "net_moment_μB_per_formula_unit": 0.0, "site_moments_μB": {"Cu": [0.7, -0.7], "O1": [0.03, -0.03]}, "with_spin_orbit": {"sizes_of_spin_moments_μB": {"Cu": 0.7}}, "without_it_on_the_same_k_points": {"sizes_of_spin_moments_μB": {"Cu": 0.7}}, "list_of_orders": [{"order": "the ground state's order (spins opposed in none of the Cu–Cu pairs at 4.81 Å, all at 5.53 Å and none at 6.55 Å)", "energy_meV_per_magnetic_atom": -1.6}, {"order": "spins opposed in none of the Cu–Cu pairs at 4.81 Å, all at 5.53 Å and all at 6.55 Å", "energy_meV_per_magnetic_atom": -1.4}, {"order": "spins opposed in all of the Cu–Cu pairs at 4.81 Å, none at 5.53 Å and none at 6.55 Å", "energy_meV_per_magnetic_atom": -0.9}, {"order": "spins opposed in all of the Cu–Cu pairs at 4.81 Å, none at 5.53 Å and all at 6.55 Å", "energy_meV_per_magnetic_atom": -0.7}, {"order": "parallel spins", "energy_meV_per_magnetic_atom": 0}]}, "ground_state": {"method": "r²SCAN+U+rVV10", "program": "dft", "energy_above_hull_meV_per_atom": 12}, "notes_on_the_results": {"notes": ["By their coarse meshes of k-points, the list's energies can be several meV off.", "The lowest calculated mixture of competing phases rests on the fitted energy of Cu, with which that metal's compounds are usually off by 0.1 eV for each of its atoms, and seldom by over 0.3. Alloys and other metal-rich compounds of Cu are left out in r²SCAN+U+rVV10, and one of them might lower the mixture.", "Spins are parallel out to 4.81 Å, and opposed in all of the Cu–Cu pairs at 5.53 Å and in none at 6.55 Å. The spins form alternating (010) layers, 5.3 Å apart.", "This is the lowest state found from nine collinear starts. The list's distances and energies, per Cu, are from rougher runs with fewer k-points, on the structure relaxed from parallel spins. With the full k-points, and relaxed only where that promised a gain, this state lies 1.6 meV per Cu below parallel spins. Relaxing this order promised next to no gain, so its structure is the one to which the parallel start relaxed. The list leaves out further states, from −0.7 up.", "The electrons with a U may settle in several states, and this is the lowest that a search found in this cell."]}}